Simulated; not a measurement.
{"fragment": "Si2H6", "formula": "Si2H6", "covered_by": "Br*, 10 in the cell, or 6.5 a nm²", "face": "NbSi₂(10-12)", "about": "Part of a network of reactions for the thermal atomic layer deposition of NbSi2 on itself. The slab was cut from the crystal at rev-vdW-DF2's lattice (a = 4.810, c = 6.607 Å), and is 7.6 Å thick, with its lowest 52% of atoms held and Si outermost. In rev-vdW-DF2 it had the lowest surface energy, by only 1 to 3%, of 24 endings of 6 low-index faces that aren't polar, each in its smallest cell, at chemical potentials midway between those of the film's equilibria with its two neighbouring solids. In rev-vdW-DF2's tests of this slab with Cl, CO and an adatom, a finer k-mesh than the energies' moved an energy of adsorption by up to 0.006 eV (0.5%), a wider cell (where the site was the same) by 0.01 eV (1.0%), and more held layers by 0.03 eV (2.5%), where the percentages are of those energies' mean size.", "method": "Plane-wave PAW DFT in our DFT code. rev-vdW-DF2 made the structures and vibrations, from starts that learned potentials proposed, and r²SCAN+rVV10, optB88-vdW and RPBE are single points on those structures. optB88-vdW is close kin to rev-vdW-DF2, so their agreement shows little. RPBE has no dispersion, so it binds large fragments too weakly, to the slab and to each other. A star marks what is adsorbed. Energies are electronic, with no zero-point energy unless they say so. PET-MAD ran with D3 dispersion. The slab is Nb27Si60, with its lowest 45 atoms held, in a cell of 1.53 nm² by 27.5 Å, with a dipole correction. Its k-mesh is 2×2 shifted for structures and 3×3 shifted for energies, which are extrapolated from a Gaussian smearing of 0.2 eV. Each energy had a search for lower electronic states. rev-vdW-DF2's also tested for a magnet, and the other methods have spin only where it found one. In a bond or a structure the slab's atoms are marked (s) and the layer's (l), and z is from the slab's highest atom under the layer alone. Atoms count as bonded within 1.22 times the sum of their covalent radii plus 0.1 Å, and hollows of different stacking aren't told apart. Wavenumbers are with the slab held still, so by the reduced mass the stretch of a bond to one of its atoms is too low, by up to about half where that atom is much the lighter. The layer is held still too, so the stretch of a heavy atom's bond to one of its light atoms can be several times too low. The layer's copies are spectators, and whatever the equation names is added to them. Every structure has that same count, which stay whole on the slab but are arranged anew, and its energy is taken against the layer alone, as its own search arranged it, which needn't be the lowest way. What is added can squeeze the spectators into the rest of a small cell, which can cost more than on a wide face at this coverage. Only a metal atom that is added, bare or in a complex, may bond to spectators, and not if one of its ligands is their like. Any other bond to one counts as another species, and so as another step. Whether such a layer would form, or last at a process's temperature, isn't tested here.", "the_layer_alone_in_rev-vdW-DF2": {"copies_by_their_bonds": {"Br to 1 Nb and 1 Si": 6, "Br to 1 Si": 3, "Br to 1 Nb and 2 Si": 1}, "it_rebuilds_the_face": "It moves atoms of the slab by up to about 1.2 Å."}, "known_errors": ["Against 9 binding energies of H, O and small molecules on Ru, Rh and Ir, derived from measurements, the mean absolute error was 0.33 eV (29% of the mean size) in rev-vdW-DF2, 0.49 (43%) in r²SCAN+rVV10, 0.33 (29%) in optB88-vdW and 0.29 (25%) in RPBE. In rev-vdW-DF2, all of them were too strong. RPBE's error is mostly that of NH₃ and two alkanes, which it binds too weakly or not at all. In rev-vdW-DF2, 7 differences between them of over 0.2 eV (0.61 on average) were 25% off, and 100% had the right sign. So rev-vdW-DF2 missed our pass mark (0.2 eV and 25%, with differences under 50% off and 85% right in sign). Trends between faces are barely tested. No measured case had a halogen, a precursor or a large ligand, or was on Mo or a compound.", "That check is of clean faces. Among spectators only two values were checked, water's binding among O on Ru and CO's barrier to burning among O on Rh (with 0.44 of a layer, against the measured 0.5), and the mean absolute error was 0.18 eV (20% of the mean size) in rev-vdW-DF2, 0.33 (37%) in r²SCAN+rVV10, 0.18 (21%) in optB88-vdW and 0.27 (30%) in RPBE. These are too few for a pass.", "A lower arrangement may exist. A fragment that is no step's reactant has seldom had such a start.", "Of 161 random states and tops on covered faces, a search twice as long from another seed found one lower by over 0.1 eV for 29 (18%), by 1.12 eV at most, and only a higher one for 25. It found one for 1 of the 2 that had none.", "In 14 random cases with no spin in the narrower cells, VASP's r²SCAN+rVV10 gave the saddles' heights over their two ends within 0.008 eV of this program's on average (1.0% of their mean size), and 0.04 eV at worst."], "search": "The learned potential PET-MAD relaxed 112 starts, and then 96 changes to the lowest. The starts brought the free molecule down onto the layer or into a hole in it, or took its poses from the clean face, so a lower form may lie behind a barrier. Some were set aside, as it broke up (4 starts). Another learned potential relaxed the lowest again. DFT relaxed 5 of the proposed structures.", "reaction": "Si2H6(g) → Si2H6*", "its_energy_eV": {"covered": {"rev-vdW-DF2": -0.33, "r²SCAN+rVV10": -0.34, "optB88-vdW": -0.44, "RPBE": 0.23, "range": "0.67 eV, 200% of their mean size (0.11 eV without RPBE)", "signs": "differ, but only by RPBE's"}, "clean": {"rev-vdW-DF2": -0.98, "r²SCAN+rVV10": -1.0, "optB88-vdW": -0.82, "RPBE": -0.14}}, "rise_from_the_clean_face_eV": {"rev-vdW-DF2": 0.64, "r²SCAN+rVV10": 0.66, "optB88-vdW": 0.37, "RPBE": 0.37, "range": "0.29 eV, 57% of their mean size (0.29 eV without RPBE)", "signs": "agree"}, "in_rev-vdW-DF2": {"bonded": "it lies clear of the slab", "bonded_on_the_clean_face": "Si to 2 Nb and 1 Si; H to 1 Nb (×2)", "bonds_to_the_slab_Å": "none, and the nearest contact is 3.80 Å", "own_bonds_Å": {"Si1–H2": 1.49, "Si1–H3": 1.5, "Si1–H4": 1.49, "Si1–Si5": 2.35, "Si5–H6": 1.5, "Si5–H7": 1.49, "Si5–H8": 1.49}, "bader_charge_e": -0.01, "bader_charges_e": {"Si1": 1.95, "H2": -0.65, "H3": -0.65, "H4": -0.65, "Si5": 1.93, "H6": -0.65, "H7": -0.65, "H8": -0.65}, "work_function_eV": {"the_layer_alone": 4.99, "with_it": 5.01}, "wavenumbers_cm-1": "35 45 53 67 87 123 205 368 384 419 608 613 812 888 907 914 923 929 2137 2143 2148 2153 2157 2167", "to_the_nearest_spectators_Å": ["H2–Br(l) 3.18", "Si1–Br(l) 3.84", "Si5–Br(l) 3.95"], "structure_Å": "Si1 0.00 0.00 4.14; H2 -0.35 0.30 2.72; H3 0.43 1.27 4.79; H4 -1.22 -0.51 4.84; Si5 1.74 -1.56 4.28; H6 2.98 -1.03 3.63; H7 2.06 -1.83 5.72; H8 1.38 -2.86 3.63; Br(l) -0.63 3.17 1.39; Br(l) -1.64 -2.77 2.05; Br(l) 1.06 -1.40 0.40"}, "notes": ["Si2H6* is bound differently on the clean face (Si to 2 Nb and 1 Si; H to 1 Nb (×2)), so the two faces' values are of unlike states."], "doubts": ["Some of these results are doubtful; see the notes after them."], "notes_on_the_results": {"doubts": ["Si2H6*, with the layer, moves an atom of the slab by about 1.21 Å, so it doesn't simply lie on the face as that was cut.", "In rev-vdW-DF2 1 of 5 starts of Si2H6* didn't stay as they were. The lowest of those became SiH3SiH2* + H*, 0.86 eV above the given state, which may be short-lived.", "In rev-vdW-DF2 2 of 4 starts of Si2H6* on the clean face didn't stay as they were. The lowest of those became SiH3SiH2* + H*, 0.05 eV above the given state, which may be short-lived.", "On PET-MAD 15 of 40 starts of Si2H6* on the clean face broke up, so it may split as it lands. Its state is only the lowest that stayed whole."]}, "run_times": ["a search for a fragment's layers with the learned potential PET-MAD (109 atoms): 3,248 s on 16 vCPUs (AMD EPYC).", "anneals by molecular dynamics, and relaxations with a learned potential, and not DFT (97 atoms): 101 s on one shared H100.", "relaxations with a learned potential, and not DFT, 2 runs (97 to 105 atoms): 2 s each on one shared H100.", "rev-vdW-DF2 relaxation of a slab in our DFT code, 9 runs (97 to 105 atoms): 84 to 410 s each on 16 vCPUs (AMD EPYC, Intel Xeon).", "rev-vdW-DF2 single point on a slab in our DFT code, with a search for lower electronic states, 6 runs (97 to 105 atoms): 22 to 831 s each on 16 vCPUs (AMD EPYC, Intel Xeon).", "a search for a fragment's poses with the learned potential PET-MAD (95 atoms): 325 s on 16 vCPUs (AMD EPYC).", "a search for a fragment's poses among spectators with the learned potential PET-MAD (105 atoms): 1,519 s on 16 vCPUs (AMD EPYC).", "r²SCAN+rVV10 single point on a slab in our DFT code, with a search for lower electronic states, 4 runs (97 to 105 atoms): 122 to 202 s each on 16 vCPUs (AMD EPYC).", "optB88-vdW single point on a slab in our DFT code, with a search for lower electronic states, 4 runs (97 to 105 atoms): 45 to 108 s each on 16 vCPUs (AMD EPYC, Intel Xeon).", "RPBE single point on a slab in our DFT code, with a search for lower electronic states, 4 runs (97 to 105 atoms): 35 to 48 s each on 16 vCPUs (AMD EPYC).", "rev-vdW-DF2 force constants of an adsorbate by finite differences in our DFT code, 2 runs (105 atoms): 351 to 390 s each on 16 vCPUs (AMD EPYC).", "rev-vdW-DF2 relaxation with a molecule's height held in our DFT code, with the learned potential PET-MAD choosing the steps, 2 runs (105 atoms): 159 to 174 s each on 16 vCPUs (AMD EPYC)."]}